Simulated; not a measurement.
{"formula": "Rb2Ca2Si3O9", "space_group": "Pc", "property": "electric field gradients and quadrupole couplings", "method": {"name": "r²SCAN", "program": "dft", "known_error": "In our tests on 74 crystals, 83 quadrupole couplings of various elements lay typically 10% from the measured ones, and within 25% four times in five, though small ones can be far off."}, "notes": ["The gradients are for atoms at rest. Vzz is the tensor's principal value of largest size. A coupling is the size of eQVzz/h, for the isotope's tabulated quadrupole moment Q (Stone, IAEA, INDC(NDS)-0833, 2021). A site's number counts its element's sites in the structure's order.", "The remaining notes are on the crystal's structure and ground state.", "The gap in r²SCAN is typically 20 to 30% too narrow, by our tests."], "caution": "Some of these results are doubtful; see the notes after them.", "values": {"sites": {"Rb1": {"Vzz_1e21_V_per_m2": 3.99, "asymmetry": 0.41, "Vzz_axis": "at 82° to its shortest bond (to O)", "isotope": "87Rb", "quadrupole_coupling_size_MHz": 12.9, "highest_NQR_line_MHz": 6.62}, "Rb2": {"Vzz_1e21_V_per_m2": 6.74, "asymmetry": 0.94, "Vzz_axis": "at 86° to its shortest bond (to O)", "isotope": "87Rb", "quadrupole_coupling_size_MHz": 21.8, "highest_NQR_line_MHz": 12.4}, "Ca1": {"Vzz_1e21_V_per_m2": -2.95, "asymmetry": 0.91, "isotope": "43Ca", "quadrupole_coupling_size_MHz": 2.91, "highest_NQR_line_MHz": 0.568}, "Ca2": {"Vzz_1e21_V_per_m2": 3.58, "asymmetry": 0.48, "isotope": "43Ca", "quadrupole_coupling_size_MHz": 3.53, "highest_NQR_line_MHz": 0.738}, "Si1": {"Vzz_1e21_V_per_m2": -3.05, "asymmetry": 0.99}, "Si2": {"Vzz_1e21_V_per_m2": -3.8, "asymmetry": 0.66}, "Si3": {"Vzz_1e21_V_per_m2": -4.13, "asymmetry": 0.48}, "O1": {"Vzz_1e21_V_per_m2": 4.0, "asymmetry": 0.16, "isotope": "17O", "quadrupole_coupling_size_MHz": 2.48, "highest_NQR_line_MHz": 0.739}, "O2": {"Vzz_1e21_V_per_m2": 7.18, "asymmetry": 0.3, "isotope": "17O", "quadrupole_coupling_size_MHz": 4.44, "highest_NQR_line_MHz": 1.31}, "O3": {"Vzz_1e21_V_per_m2": 4.05, "asymmetry": 0.23, "isotope": "17O", "quadrupole_coupling_size_MHz": 2.51, "highest_NQR_line_MHz": 0.744}, "O4": {"Vzz_1e21_V_per_m2": 3.95, "asymmetry": 0.22, "isotope": "17O", "quadrupole_coupling_size_MHz": 2.45, "highest_NQR_line_MHz": 0.726}, "O5": {"Vzz_1e21_V_per_m2": 4.08, "asymmetry": 0.16, "isotope": "17O", "quadrupole_coupling_size_MHz": 2.53, "highest_NQR_line_MHz": 0.755}, "O6": {"Vzz_1e21_V_per_m2": 8.37, "asymmetry": 0.26, "isotope": "17O", "quadrupole_coupling_size_MHz": 5.18, "highest_NQR_line_MHz": 1.53}, "O7": {"Vzz_1e21_V_per_m2": 3.98, "asymmetry": 0.11, "isotope": "17O", "quadrupole_coupling_size_MHz": 2.46, "highest_NQR_line_MHz": 0.737}, "O8": {"Vzz_1e21_V_per_m2": 4.06, "asymmetry": 0.15, "isotope": "17O", "quadrupole_coupling_size_MHz": 2.52, "highest_NQR_line_MHz": 0.751}, "O9": {"Vzz_1e21_V_per_m2": 7.56, "asymmetry": 0.3, "isotope": "17O", "quadrupole_coupling_size_MHz": 4.68, "highest_NQR_line_MHz": 1.38}}}, "structure": {"cell": {"a": 6.605, "b": 7.408, "c": 12.115, "beta": 119.18}, "sites": [["Rb", "2a", 0, 0.0904, 0], ["Rb", "2a", 0.3882, 0.1597, 0.374], ["Ca", "2a", 0.4342, 0.3338, 0.6873], ["Ca", "2a", 0.9028, 0.4349, 0.4184], ["Si", "2a", 0.4357, 0.3625, 0.9572], ["Si", "2a", 0.6758, 0.0848, 0.1804], ["Si", "2a", 0.9907, 0.2433, 0.7246], ["O", "2a", 0.0368, 0.3232, 0.6161], ["O", "2a", 0.2493, 0.2144, 0.8533], ["O", "2a", 0.3017, 0.4933, 0.0067], ["O", "2a", 0.4525, 0.042, 0.6368], ["O", "2a", 0.5515, 0.4653, 0.8849], ["O", "2a", 0.6315, 0.2338, 0.0686], ["O", "2a", 0.7667, 0.1794, 0.3153], ["O", "2a", 0.8277, 0.3532, 0.7642], ["O", "2a", 0.896, 0.0334, 0.6861]], "relaxed_in": "r²SCAN", "starting_structure": "a calculated one from the Materials Project"}, "ground_state": {"method": "r²SCAN", "program": "dft", "energy_above_hull_meV_per_atom": 0, "magnetic_order": "none"}, "notes_on_the_results": {"notes": ["Where the asymmetry is near 1, Vzz's sign and axis say little."]}, "run_times": {"this_property": ["r²SCAN single point with electric field gradients (32 atoms, 80 k-points): 19 s on 16 vCPUs (AMD EPYC)."]}}